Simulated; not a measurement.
{"series": "ZrF2* → ZrF* + F*, on the clean faces of conductors", "what_changes": "the face", "about": "These values are gathered from the members' own records, and the series may have further members that aren't given here. A pair of members is compared in the methods that have both. The methods disagree on it if two put it in opposite orders, each by more than any stated margin, and it's otherwise too close to tell if one is within that margin. Signs are counted likewise. A percentage is null where the mean size is within the margin. Agreement between methods doesn't show that they're right.", "quantities": [{"quantity": "the reaction's energy, in eV", "methods_and_checks": ["Plane-wave PAW DFT. rev-vdW-DF2 made the structures and vibrations, from starts that learned potentials proposed, and r²SCAN+rVV10, optB88-vdW and RPBE are single points on those structures. optB88-vdW is close kin to rev-vdW-DF2, so their agreement shows little, and RPBE has no dispersion, so it binds large fragments too weakly. A star marks what is adsorbed. Each fragment is alone in its cell on a clean face, where a film that grows is crowded and rough. Energies are electronic, with no zero-point energy unless they say so. Against 9 binding energies of H, O and small molecules on Ru, Rh and Ir, derived from measurements, the mean absolute error was 0.33 eV (29% of the mean size) in rev-vdW-DF2, 0.49 (43%) in r²SCAN+rVV10, 0.33 (29%) in optB88-vdW and 0.29 (25%) in RPBE. In rev-vdW-DF2, all of them were too strong. RPBE's error is mostly that of NH₃ and two alkanes, which it binds too weakly or not at all. In rev-vdW-DF2, 7 differences between them of over 0.2 eV (0.61 on average) were 25% off, and 100% had the right sign. So rev-vdW-DF2 missed our pass mark (0.2 eV and 25%, with differences under 50% off and 85% right in sign). Trends between faces are barely tested. No measured case had a halogen, a precursor or a large ligand, or was on Mo or a compound. In all 26 whole reactions that were checked against tabulated enthalpies (of metal halides, carbonyls and RuO₄), all four methods put the way from the gaseous precursor to the film too far uphill, by a mean 1.6 to 1.9 eV a molecule (47% to 57% of the mean size). Their spread doesn't show this error, and how it's shared among the steps is unknown."], "members": [{"member": "D0₂₃-ZrAl₃(110)", "rev-vdW-DF2": 0.15, "r²SCAN+rVV10": 0.18, "optB88-vdW": 0.15, "RPBE": 0.12}, {"member": "ZrSi₂(021)", "rev-vdW-DF2": 0.24, "r²SCAN+rVV10": 0.23, "optB88-vdW": 0.26, "RPBE": 0.22}], "agreement": {"margin": 0.05, "all methods but RPBE": {"on_each_member's_sign": {"agree": 2, "disagree": 0}, "on_each_pair's_order": {"agree": 0, "disagree": 0, "too_close_to_tell": 1}}, "all methods": {"on_each_member's_sign": {"agree": 2, "disagree": 0}, "on_each_pair's_order": {"agree": 0, "disagree": 0, "too_close_to_tell": 1}}, "r²SCAN+rVV10 against rev-vdW-DF2": {"on_each_member's_sign": {"agree": 2, "disagree": 0}, "on_each_pair's_order": {"agree": 0, "disagree": 0, "too_close_to_tell": 1}, "mean_difference": 0.01, "mean_absolute_difference_as_percent_of_the_mean_size": 10.3, "mean_absolute_difference_in_changes_between_members_as_percent_of_their_mean_size": 44.4}, "optB88-vdW against rev-vdW-DF2": {"on_each_member's_sign": {"agree": 2, "disagree": 0}, "on_each_pair's_order": {"agree": 1, "disagree": 0}, "mean_difference": 0.01, "mean_absolute_difference_as_percent_of_the_mean_size": 5.1, "mean_absolute_difference_in_changes_between_members_as_percent_of_their_mean_size": 22.2}, "RPBE against rev-vdW-DF2": {"on_each_member's_sign": {"agree": 2, "disagree": 0}, "on_each_pair's_order": {"agree": 1, "disagree": 0}, "mean_difference": -0.025, "mean_absolute_difference_as_percent_of_the_mean_size": 12.8, "mean_absolute_difference_in_changes_between_members_as_percent_of_their_mean_size": 11.1}}}, {"quantity": "the barrier, as the rise from the reactants to the highest of them, the top and the products, in eV", "methods_and_checks": ["Plane-wave PAW DFT. rev-vdW-DF2 made the structures and vibrations, from starts that learned potentials proposed, and r²SCAN+rVV10, optB88-vdW and RPBE are single points on those structures. optB88-vdW is close kin to rev-vdW-DF2, so their agreement shows little, and RPBE has no dispersion, so it binds large fragments too weakly. A star marks what is adsorbed. Each fragment is alone in its cell on a clean face, where a film that grows is crowded and rough. Energies are electronic, with no zero-point energy unless they say so. Against 15 barriers of small molecules on Ru, Rh, Ir and NiAl, derived from measurements (three are those of functionals that match molecular beams, one of them RPBE), the mean absolute error was 0.41 eV (46% of the mean size) in rev-vdW-DF2, 0.50 (55%) in r²SCAN+rVV10, 0.35 (39%) in optB88-vdW and 0.16 (18%) in RPBE. On average rev-vdW-DF2 put the 7 from the gas 0.56 eV (77%) too low, the 5 splittings on the surface 0.29 eV (31%) too low and the 3 recombinations 0.28 eV (22%) too high. In rev-vdW-DF2, 29 differences between them of over 0.2 eV (0.87 on average) were 58% off, and 86% had the right sign. So rev-vdW-DF2 missed our pass mark (0.2 eV and 25%, with differences under 50% off and 85% right in sign). RPBE met it. Trends between faces are barely tested. No measured case had a halogen, a precursor or a large ligand, or was on Mo or a silicide. In all 26 whole reactions that were checked against tabulated enthalpies (of metal halides, carbonyls and RuO₄), all four methods put the way from the gaseous precursor to the film too far uphill, by a mean 1.6 to 1.9 eV a molecule (47% to 57% of the mean size). Their spread doesn't show this error, and how it's shared among the steps is unknown."], "members": [{"member": "D0₂₃-ZrAl₃(110)", "note": "On a rigid slab the saddle has no imaginary mode, so its lowest one is left out of the rates.", "rev-vdW-DF2": 0.91, "r²SCAN+rVV10": 1.05, "optB88-vdW": 0.88, "RPBE": 0.82}, {"member": "ZrSi₂(021)", "rev-vdW-DF2": 0.83, "r²SCAN+rVV10": 0.89, "optB88-vdW": 0.82, "RPBE": 0.68}], "agreement": {"margin": 0.05, "all methods but RPBE": {"on_each_member's_sign": {"agree": 2, "disagree": 0}, "on_each_pair's_order": {"agree": 1, "disagree": 0}}, "all methods": {"on_each_member's_sign": {"agree": 2, "disagree": 0}, "on_each_pair's_order": {"agree": 1, "disagree": 0}}, "r²SCAN+rVV10 against rev-vdW-DF2": {"on_each_member's_sign": {"agree": 2, "disagree": 0}, "on_each_pair's_order": {"agree": 1, "disagree": 0}, "mean_difference": 0.1, "mean_absolute_difference_as_percent_of_the_mean_size": 11.5, "mean_absolute_difference_in_changes_between_members_as_percent_of_their_mean_size": 100.0}, "optB88-vdW against rev-vdW-DF2": {"on_each_member's_sign": {"agree": 2, "disagree": 0}, "on_each_pair's_order": {"agree": 1, "disagree": 0}, "mean_difference": -0.02, "mean_absolute_difference_as_percent_of_the_mean_size": 2.3, "mean_absolute_difference_in_changes_between_members_as_percent_of_their_mean_size": 25.0}, "RPBE against rev-vdW-DF2": {"on_each_member's_sign": {"agree": 2, "disagree": 0}, "on_each_pair's_order": {"agree": 1, "disagree": 0}, "mean_difference": -0.12, "mean_absolute_difference_as_percent_of_the_mean_size": 13.8, "mean_absolute_difference_in_changes_between_members_as_percent_of_their_mean_size": 75.0}}}]}